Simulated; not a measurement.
{"formula": "La3YN4", "space_group": "P2/c", "property": "refractive index and optical absorption", "method": {"name": "r²SCAN by independent particles, moved to HSE06's gap, without excitons, local fields, phonons or spin–orbit coupling", "program": "dft", "known_error": "In our tests on 54 crystals with direct gaps over 1.2 eV, it missed the refractive index measured below the gap by 3% on average, while Abbe numbers were about a quarter too high, and absorption near the edge was often only half the measured."}, "caution": "Some of these results are doubtful; see the notes after them.", "values": {"refractive_index_at_long_wavelengths": 3.11, "electronic_permittivity": 9.69, "refractive_index_at_589_nm": 2.73, "refractive_index_at_589_nm_by_polarisation": {"at 33° from c": 2.68, "at 53° from a": 2.75, "along b": 2.77}, "birefringence_at_long_wavelengths": 0.056, "birefringence_at_589_nm": 0.094, "abbe_number": null, "onset_of_direct_absorption_at_1_per_μm_eV": 0.88, "onset_above_band_gap_eV": 0.02, "onset_of_direct_absorption_at_10_per_μm_eV": 1.16, "direct_absorption_at_589_nm_per_μm": 18, "efficiency_of_an_ideal_solar_cell_0.5_μm_thick_by_direct_absorption_percent": 27.5}, "structure": {"cell": {"a": 6.376, "b": 7.37, "c": 6.369, "beta": 109.49}, "sites": [["La", "2e", 0, 0.1224, 0.25], ["La", "2e", 0, 0.6303, 0.25], ["La", "2f", 0.5, 0.3702, 0.25], ["Y", "2f", 0.5, 0.8762, 0.25], ["N", "4g", 0.2528, 0.361, 0.5099], ["N", "4g", 0.263, 0.1232, 0.9961]], "relaxed_in": "r²SCAN", "starting_structure": "a calculated one from the Alexandria database"}, "ground_state": {"method": "r²SCAN", "program": "dft", "energy_above_hull_meV_per_atom": 44, "magnetic_order": "none"}, "notes_on_the_results": {"notes": ["Every transition is moved up by 0.47 eV, which makes the least direct gap 0.87 eV, as in HSE06. That is also its band gap, to within 0.02 eV.", "The transition across r²SCAN's least direct gap, at Γ, is weak: its Kane energy 2|p|²/m is 0.82 eV, as a mean over polarisations. That is summed over the 2 transitions within about 0.03 eV of the lowest. The first transition at that point whose mean Kane energy is 1 eV or more lies 3.01 eV higher.", "Some polarisation reaches 1 per μm at 0.87 eV, and at 1.01 eV all of them do, a spread of 0.14 eV. The first polarisation lies at 53° from c and the last at 35° from a, 89° apart.", "Up to 8 eV, the mean ε₂, smoothed, has peaks of 5.6 at 1.3 eV and 6.9 at 6.3 eV.", "Light of 589 nm lies above the direct gap, so the index there is the real part of a complex one, which we haven't tested and which can change fast with the wavelength. The mean index doesn't rise from 656 nm to 486, where it is 2.86 and 2.61, so it has no Abbe number.", "Sunlight (AM1.5G) offers 52.1 mA/cm² above the band gap of 0.86 eV, of which a film 500 nm thick on a mirror, with no reflection at its front, absorbs 51.9. With only the radiative loss of a perfect absorber with that gap, a film's efficiency would be 27.5%. That is as uncertain as the absorption near the edge.", "The shift exceeds the gap that it corrects, so the strength of the absorption near the edge is uncertain. r²SCAN misplaces the f levels of La, so the transitions from or to them are unreliable.", "Spin–orbit coupling, which is left out, narrows the band gap by 0.09 eV, and may move the onsets by as much.", "The onsets share the error of HSE06's gap. In our tests on 27 semiconductors to which it gave under 1 eV, HSE06 missed the measured gap by 0.2 eV on average.", "The remaining notes are on the crystal's structure and ground state.", "In r²SCAN, a gap as narrow as this crystal's is often half the real one, or less."]}, "run_times": {"this_property": ["HSE06 single point with band energies (16 atoms, 60 k-points, bands at 8 k-points): 50 s on 16 vCPUs (AMD EPYC).", "r²SCAN single point with independent-particle optics, 2 runs (16 atoms, 120 k-points): 42 s (1 k-point for the optics, 102 empty bands) and 36 min (139 empty bands) on 4 vCPUs (AMD EPYC).", "Together these used 2.6 vCPU-hours."]}}